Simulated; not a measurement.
{"formula": "Y5Sb4S", "space_group": "I4/m", "property": "Bader charges", "method": {"name": "r²SCAN+rVV10, with Bader's analysis of the density", "program": "our DFT code", "known_error": "In our tests on over 100 crystals, our DFT code's and VASP's mean charges of an element differed by 0.01 e in the median, and by about 0.3 e at most, in perchlorates, where our DFT code's match a calculation with all the electrons."}, "notes": ["A Bader charge is not an oxidation state: in a salt it's usually smaller, and in an alloy it also counts how the atoms share the space.", "Our own script averages the atoms' charges, and gives any maximum of the density on a bond between two like atoms of a non-metal or metalloid to those atoms.", "Electrons between the atoms, as in an electride, count as an atom's unless the density has a maximum there.", "The values leave out spin–orbit coupling."], "structure": {"cell": {"a": 9.569, "c": 6.084}, "sites": [["Y", "2a", 0, 0, 0], ["Y", "8h", 0.2115, 0.4015, 0], ["Sb", "8h", 0.0954, 0.6989, 0], ["S", "2b", 0, 0, 0.5]], "relaxed_in": "r²SCAN+rVV10", "starting_structure": "a calculated one from the Alexandria database"}, "values": {"mean_charges_e": {"Y": 1.74, "Sb": -1.79, "S": -1.57}, "mean_basin_volumes_Å3": {"Y": 16.6, "Sb": 41.1, "S": 31.3}}, "ground_state": {"method": "r²SCAN+rVV10", "program": "our DFT code", "energy_above_hull_meV_per_atom": 23, "magnetic_order": "none"}, "run_times": {"this_property": ["Our DFT code, r²SCAN+rVV10 single point with Bader charges (10 atoms, 320 k-points): 14 s on 16 vCPUs (AMD EPYC)."]}}